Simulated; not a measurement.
{"material": "amorphous Mg₀.₅P₀.₅O₁.₀₇N₀.₄₆ on GaN", "family": "amorphous insulators on GaN and silicon carbide", "design": {"channel": "GaN", "host": "P", "guest": "Mg", "share": 0.5, "nitrogen": 0.3}, "what": "one periodic stack of amorphous Mg₀.₅P₀.₅O₁.₀₇N₀.₄₆ and GaN(0001), with two interfaces", "formula": "Ga120Mg26H18N146O61P26", "method": "Quenched from the melt with the learned potential PET-MAD, and partly relaxed in r²SCAN with the channel's inner planes held. The barriers use this stack's line-up, HSE06 edges for the channel, and dielectric-dependent PBE0 edges for the vibrating glass. The channel is two mirrored halves, whose backs are capped with hydrogen and face each other across a gap.", "check_against_measurements": {"summary": "Barriers for holes were compared with 18 photoemission values from three groups, mostly of simple oxides on GaN. A change of insulator within one group's values was 0.63 eV off, against 1.03 eV for predicting no change, but among the metal oxides alone it was hardly better than predicting no change. Barriers for electrons failed the same check (1.6 eV off, no better than no change), and oxynitrides, the interface's own dipole and the other properties are unchecked.", "properties": {"barrier for holes": {"bar": "missed, with an error in a change of 0.63 eV, where 0.5 was allowed and predicting no change gives 1.03", "least_change_taken_as_resolved": "0.65 eV"}}, "failed": {"barrier for electrons": "an error in a change of 1.63 eV, against a bar of 0.50 and 1.60 for predicting no change"}}, "known_limit": "Against 12 measured cases on GaN and SiC, ten of this method's conduction edges were within about 0.8 eV, as often high as low. MgO's was about 3 eV too low, and that of an oxide of Al and Ti 1.5 eV too high. So a change in the barrier for electrons between insulators was no better than predicting none.", "caveats": ["By our own rule, a cell is partly crystallised if its cations' strongest Bragg peak is over half a perfect crystal's. Glassy ones have 0.15 to 0.4 of it, and some lie between.", "The hybrid's gaps of these glasses can miss those of real films by about 2 eV either way. Silica's is 9.9 eV against a measured 8.9 (Afanas'ev and Stesmans, 2000), and MgO's barriers on GaN are 2.3 eV for holes and 0.1 for electrons, against a measured 1.2 and 2.8 (Supardan and colleagues, 2019)."], "why_null": "On GaN, this method put the conduction edge about 3 eV too low for MgO, and 1.5 eV too high for an oxide of Al and Ti, so it gives no barrier for electrons for insulators like those.", "against_photoemission": "This very pair wasn't compared. In the check's MgO on GaN, the insulator's conduction edge over the channel's valence edge is 2.91 eV below one group's measured value, and the barrier for holes is 1.12 eV above one group's measured value. Nitrogen moves the valence edge, and this design may miss by another amount.", "quench_ps": 13.8, "partly_crystallised": false, "strongest_bragg_peak_of_the_cations": 0.182, "barriers_ev": {"electrons": null, "holes": 0.166}, "r2scan_gap_at_one_k_point_ev": 0.951, "largest_force_left_ev_angstrom": 0.099, "structure_from_learned_potential": {"lattice_angstrom": [[9.567, 5.524, 0.0], [-9.567, 5.524, 0.0], [0.0, 0.0, 47.188]], "sites_fractional": [["Ga", 0.0025, 0.5014, 0.593], ["Ga", 0.167, 0.8349, 0.5923], ["Ga", 0.0033, 0.9982, 0.5942], ["Ga", 0.1705, 0.3312, 0.5925], ["Ga", 0.3375, 0.67, 0.5965], ["Ga", 0.3373, 0.1661, 0.5904], ["Ga", 0.4993, 0.4962, 0.5952], ["Ga", 0.6654, 0.8319, 0.5937], ["Ga", 0.5037, 0.9957, 0.5928], ["Ga", 0.6766, 0.3346, 0.5941], ["Ga", 0.8418, 0.6723, 0.5965], ["Ga", 0.8383, 0.167, 0.5947], ["N", 0.1698, 0.6677, 0.5816], ["N", 0.3391, 1.0, 0.5803], ["N", 0.1684, 0.1643, 0.5798], ["N", 0.3354, 0.5012, 0.5816], ["N", 0.5002, 0.8307, 0.5792], ["N", 0.5082, 0.3344, 0.5811], ["N", 0.6671, 0.6636, 0.583], ["N", 0.8364, 0.0001, 0.5821], ["N", 0.6706, 0.1643, 0.5813], ["N", 0.8367, 0.5034, 0.5808], ["N", 0.0034, 0.8366, 0.5789], ["N", 0.004, 0.3325, 0.5807], ["Ga", 0.1676, 0.6667, 0.5397], ["Ga", 0.334, 0.9994, 0.5387], ["Ga", 0.1657, 0.1656, 0.5386], ["Ga", 0.3341, 0.5011, 0.5398], ["Ga", 0.4995, 0.8324, 0.5388], ["Ga", 0.5022, 0.3347, 0.5392], ["Ga", 0.6673, 0.6661, 0.5404], ["Ga", 0.8339, 0.0001, 0.5398], ["Ga", 0.6672, 0.1663, 0.5394], ["Ga", 0.8339, 0.5014, 0.5396], ["Ga", 0.9997, 0.8335, 0.5387], ["Ga", 0.0003, 0.333, 0.5392], ["N", 0.0, 0.5, 0.526], ["N", 0.1667, 0.8333, 0.526], ["N", 0.0, 0.0, 0.526], ["N", 0.1667, 0.3333, 0.526], ["N", 0.3333, 0.6667, 0.526], ["N", 0.3333, 0.1667, 0.526], ["N", 0.5, 0.5, 0.526], ["N", 0.6667, 0.8333, 0.526], ["N", 0.5, 0.0, 0.526], ["N", 0.6667, 0.3333, 0.526], ["N", 0.8333, 0.6667, 0.526], ["N", 0.8333, 0.1667, 0.526], ["Ga", 0.0, 0.5, 0.4845], ["Ga", 0.1667, 0.8333, 0.4845], ["Ga", 0.0, 0.0, 0.4845], ["Ga", 0.1667, 0.3333, 0.4845], ["Ga", 0.3333, 0.6667, 0.4845], ["Ga", 0.3333, 0.1667, 0.4845], ["Ga", 0.5, 0.5, 0.4845], ["Ga", 0.6667, 0.8333, 0.4845], ["Ga", 0.5, 0.0, 0.4845], ["Ga", 0.6667, 0.3333, 0.4845], ["Ga", 0.8333, 0.6667, 0.4845], ["Ga", 0.8333, 0.1667, 0.4845], ["N", 0.1667, 0.6667, 0.471], ["N", 0.3333, 1.0, 0.471], ["N", 0.1667, 0.1667, 0.471], ["N", 0.3333, 0.5, 0.471], ["N", 0.5, 0.8333, 0.471], ["N", 0.5, 0.3333, 0.471], ["N", 0.6667, 0.6667, 0.471], ["N", 0.8333, 1.0, 0.471], ["N", 0.6667, 0.1667, 0.471], ["N", 0.8333, 0.5, 0.471], ["N", 0.0, 0.8333, 0.471], ["N", 1.0, 0.3333, 0.471], ["Ga", 0.1667, 0.6667, 0.4295], ["Ga", 0.3333, 1.0, 0.4295], ["Ga", 0.1667, 0.1667, 0.4295], ["Ga", 0.3333, 0.5, 0.4295], ["Ga", 0.5, 0.8333, 0.4295], ["Ga", 0.5, 0.3333, 0.4295], ["Ga", 0.6667, 0.6667, 0.4295], ["Ga", 0.8333, 1.0, 0.4295], ["Ga", 0.6667, 0.1667, 0.4295], ["Ga", 0.8333, 0.5, 0.4295], ["Ga", 0.0, 0.8333, 0.4295], ["Ga", 1.0, 0.3333, 0.4295], ["N", 0.0, 0.5, 0.4159], ["N", 0.1667, 0.8333, 0.4159], ["N", 0.0, 0.0, 0.4159], ["N", 0.1667, 0.3333, 0.4159], ["N", 0.3333, 0.6667, 0.4159], ["N", 0.3333, 0.1667, 0.4159], ["N", 0.5, 0.5, 0.4159], ["N", 0.6667, 0.8333, 0.4159], ["N", 0.5, 0.0, 0.4159], ["N", 0.6667, 0.3333, 0.4159], ["N", 0.8333, 0.6667, 0.4159], ["N", 0.8333, 0.1667, 0.4159], ["Ga", 0.0, 0.5, 0.3744], ["Ga", 0.1667, 0.8333, 0.3744], ["Ga", 0.0, 0.0, 0.3744], ["Ga", 0.1667, 0.3333, 0.3744], ["Ga", 0.3333, 0.6667, 0.3744], ["Ga", 0.3333, 0.1667, 0.3744], ["Ga", 0.5, 0.5, 0.3744], ["Ga", 0.6667, 0.8333, 0.3744], ["Ga", 0.5, 0.0, 0.3744], ["Ga", 0.6667, 0.3333, 0.3744], ["Ga", 0.8333, 0.6667, 0.3744], ["Ga", 0.8333, 0.1667, 0.3744], ["N", 0.1667, 0.6667, 0.3609], ["N", 0.3333, 1.0, 0.3609], ["N", 0.1667, 0.1667, 0.3609], ["N", 0.3333, 0.5, 0.3609], ["N", 0.5, 0.8333, 0.3609], ["N", 0.5, 0.3333, 0.3609], ["N", 0.6667, 0.6667, 0.3609], ["N", 0.8333, 1.0, 0.3609], ["N", 0.6667, 0.1667, 0.3609], ["N", 0.8333, 0.5, 0.3609], ["N", 0.0, 0.8333, 0.3609], ["N", 1.0, 0.3333, 0.3609], ["H", 0.3333, 1.0, 0.3393], ["H", 0.1667, 0.1667, 0.3393], ["H", 0.3333, 0.5, 0.3393], ["H", 0.5, 0.8333, 0.3393], ["H", 0.6667, 0.6667, 0.3393], ["H", 0.6667, 0.1667, 0.3393], ["H", 0.8333, 0.5, 0.3393], ["H", 0.0, 0.8333, 0.3393], ["H", 1.0, 0.3333, 0.3393], ["Ga", 0.9983, 0.5034, 0.0001], ["Ga", 0.1604, 0.8303, 0.0054], ["Ga", 0.9997, 0.001, 0.9977], ["Ga", 0.1681, 0.3357, 0.9994], ["Ga", 0.3306, 0.666, 0.9942], ["Ga", 0.335, 0.1728, 0.0017], ["Ga", 0.5038, 0.5057, 0.0014], ["Ga", 0.6703, 0.8364, 0.9996], ["Ga", 0.4908, 0.998, 0.001], ["Ga", 0.6761, 0.3321, 0.9982], ["Ga", 0.8322, 0.6678, 0.0057], ["Ga", 0.8251, 0.1613, 0.9976], ["N", 0.1677, 0.6646, 0.0139], ["N", 0.3281, 0.0016, 0.0143], ["N", 0.1664, 0.1676, 0.0132], ["N", 0.3364, 0.5052, 0.0129], ["N", 0.4985, 0.8331, 0.0111], ["N", 0.5083, 0.3379, 0.0122], ["N", 0.6658, 0.6705, 0.0153], ["N", 0.8341, 0.0019, 0.0135], ["N", 0.6601, 0.1597, 0.0135], ["N", 0.8328, 0.499, 0.015], ["N", 0.9979, 0.8377, 0.0157], ["N", 0.9943, 0.3315, 0.0111], ["Ga", 0.1675, 0.6648, 0.0552], ["Ga", 0.3335, 0.0009, 0.056], ["Ga", 0.1657, 0.1664, 0.0547], ["Ga", 0.3336, 0.5015, 0.0544], ["Ga", 0.4994, 0.8322, 0.0539], ["Ga", 0.5024, 0.3347, 0.0547], ["Ga", 0.6658, 0.6676, 0.0562], ["Ga", 0.8337, 0.0003, 0.0546], ["Ga", 0.6666, 0.1657, 0.0549], ["Ga", 0.8333, 0.4986, 0.0559], ["Ga", 0.9998, 0.8354, 0.0564], ["Ga", 0.9987, 0.3323, 0.054], ["N", 0.0, 0.5, 0.0686], ["N", 0.1667, 0.8333, 0.0686], ["N", 0.0, 0.0, 0.0686], ["N", 0.1667, 0.3333, 0.0686], ["N", 0.3333, 0.6667, 0.0686], ["N", 0.3333, 0.1667, 0.0686], ["N", 0.5, 0.5, 0.0686], ["N", 0.6667, 0.8333, 0.0686], ["N", 0.5, 0.0, 0.0686], ["N", 0.6667, 0.3333, 0.0686], ["N", 0.8333, 0.6667, 0.0686], ["N", 0.8333, 0.1667, 0.0686], ["Ga", 0.0, 0.5, 0.1101], ["Ga", 0.1667, 0.8333, 0.1101], ["Ga", 0.0, 0.0, 0.1101], ["Ga", 0.1667, 0.3333, 0.1101], ["Ga", 0.3333, 0.6667, 0.1101], ["Ga", 0.3333, 0.1667, 0.1101], ["Ga", 0.5, 0.5, 0.1101], ["Ga", 0.6667, 0.8333, 0.1101], ["Ga", 0.5, 0.0, 0.1101], ["Ga", 0.6667, 0.3333, 0.1101], ["Ga", 0.8333, 0.6667, 0.1101], ["Ga", 0.8333, 0.1667, 0.1101], ["N", 0.1667, 0.6667, 0.1236], ["N", 0.3333, 1.0, 0.1236], ["N", 0.1667, 0.1667, 0.1236], ["N", 0.3333, 0.5, 0.1236], ["N", 0.5, 0.8333, 0.1236], ["N", 0.5, 0.3333, 0.1236], ["N", 0.6667, 0.6667, 0.1236], ["N", 0.8333, 1.0, 0.1236], ["N", 0.6667, 0.1667, 0.1236], ["N", 0.8333, 0.5, 0.1236], ["N", 0.0, 0.8333, 0.1236], ["N", 1.0, 0.3333, 0.1236], ["Ga", 0.1667, 0.6667, 0.1651], ["Ga", 0.3333, 1.0, 0.1651], ["Ga", 0.1667, 0.1667, 0.1651], ["Ga", 0.3333, 0.5, 0.1651], ["Ga", 0.5, 0.8333, 0.1651], ["Ga", 0.5, 0.3333, 0.1651], ["Ga", 0.6667, 0.6667, 0.1651], ["Ga", 0.8333, 1.0, 0.1651], ["Ga", 0.6667, 0.1667, 0.1651], ["Ga", 0.8333, 0.5, 0.1651], ["Ga", 0.0, 0.8333, 0.1651], ["Ga", 1.0, 0.3333, 0.1651], ["N", 0.0, 0.5, 0.1787], ["N", 0.1667, 0.8333, 0.1787], ["N", 0.0, 0.0, 0.1787], ["N", 0.1667, 0.3333, 0.1787], ["N", 0.3333, 0.6667, 0.1787], ["N", 0.3333, 0.1667, 0.1787], ["N", 0.5, 0.5, 0.1787], ["N", 0.6667, 0.8333, 0.1787], ["N", 0.5, 0.0, 0.1787], ["N", 0.6667, 0.3333, 0.1787], ["N", 0.8333, 0.6667, 0.1787], ["N", 0.8333, 0.1667, 0.1787], ["Ga", 0.0, 0.5, 0.2202], ["Ga", 0.1667, 0.8333, 0.2202], ["Ga", 0.0, 0.0, 0.2202], ["Ga", 0.1667, 0.3333, 0.2202], ["Ga", 0.3333, 0.6667, 0.2202], ["Ga", 0.3333, 0.1667, 0.2202], ["Ga", 0.5, 0.5, 0.2202], ["Ga", 0.6667, 0.8333, 0.2202], ["Ga", 0.5, 0.0, 0.2202], ["Ga", 0.6667, 0.3333, 0.2202], ["Ga", 0.8333, 0.6667, 0.2202], ["Ga", 0.8333, 0.1667, 0.2202], ["N", 0.1667, 0.6667, 0.2337], ["N", 0.3333, 1.0, 0.2337], ["N", 0.1667, 0.1667, 0.2337], ["N", 0.3333, 0.5, 0.2337], ["N", 0.5, 0.8333, 0.2337], ["N", 0.5, 0.3333, 0.2337], ["N", 0.6667, 0.6667, 0.2337], ["N", 0.8333, 1.0, 0.2337], ["N", 0.6667, 0.1667, 0.2337], ["N", 0.8333, 0.5, 0.2337], ["N", 0.0, 0.8333, 0.2337], ["N", 1.0, 0.3333, 0.2337], ["H", 0.3333, 1.0, 0.2553], ["H", 0.1667, 0.1667, 0.2553], ["H", 0.3333, 0.5, 0.2553], ["H", 0.5, 0.8333, 0.2553], ["H", 0.6667, 0.6667, 0.2553], ["H", 0.6667, 0.1667, 0.2553], ["H", 0.8333, 0.5, 0.2553], ["H", 0.0, 0.8333, 0.2553], ["H", 1.0, 0.3333, 0.2553], ["O", 0.6929, 0.1355, 0.8919], ["N", 0.7762, 0.0706, 0.8374], ["O", 0.3588, 0.8766, 0.8969], ["O", 0.1083, 0.099, 0.7233], ["Mg", 0.0297, 0.9383, 0.9088], ["N", 0.8651, 0.3557, 0.6785], ["P", 0.7183, 0.7699, 0.7453], ["O", 0.7832, 0.074, 0.9591], ["O", 0.5098, 0.1651, 0.9218], ["O", 0.1676, 0.8807, 0.6307], ["N", 0.1649, 0.7973, 0.859], ["O", 0.2303, 0.7413, 0.8063], ["Mg", 0.7275, 0.9773, 0.8781], ["Mg", 0.8372, 0.3527, 0.8817], ["N", 0.8985, 0.5635, 0.8605], ["P", 0.3248, 0.3008, 0.6442], ["O", 0.3777, 0.2768, 0.7383], ["Mg", 0.4926, 0.6017, 0.7795], ["O", 0.5566, 0.5537, 0.961], ["N", 0.103, 0.349, 0.6874], ["O", 0.7002, 0.6558, 0.918], ["N", 0.6978, 0.8163, 0.957], ["O", 0.1165, 0.7993, 0.9662], ["P", 0.6626, 0.1171, 0.8249], ["Mg", 0.2837, 0.3127, 0.9337], ["O", 0.5275, 0.8549, 0.6766], ["O", 0.7951, 0.4475, 0.9158], ["Mg", 0.0097, 0.2086, 0.9027], ["N", 0.6586, 0.8626, 0.7541], ["O", 0.4141, 0.5452, 0.7393], ["Mg", 0.6757, 0.1384, 0.9334], ["P", 0.2625, 0.758, 0.8765], ["O", 0.398, 0.0312, 0.7407], ["O", 0.2076, 0.5197, 0.8274], ["P", 0.0243, 0.9123, 0.8057], ["Mg", 0.4923, 0.7087, 0.9351], ["N", 0.5258, 0.2283, 0.7019], ["N", 0.9182, 0.6381, 0.7534], ["O", 0.997, 0.2626, 0.8123], ["N", 0.9835, 0.9963, 0.9579], ["O", 0.0115, 0.9912, 0.6349], ["O", 0.4077, 0.5748, 0.6869], ["N", 0.8882, 0.8564, 0.7354], ["O", 0.1308, 0.1179, 0.8874], ["N", 0.4365, 0.5554, 0.8613], ["Mg", 0.2317, 0.3011, 0.7108], ["P", 0.0139, 0.4199, 0.6972], ["O", 0.5689, 0.4263, 0.8443], ["N", 0.6684, 0.4013, 0.7409], ["P", 0.9495, 0.0335, 0.7279], ["N", 0.3746, 0.7515, 0.8523], ["O", 0.3617, 0.9668, 0.6895], ["O", 0.522, 0.7645, 0.8961], ["O", 0.6385, 0.8595, 0.6312], ["Mg", 0.1938, 0.3335, 0.8159], ["P", 0.285, 0.2049, 0.8773], ["Mg", 0.8239, 0.619, 0.8953], ["O", 0.9931, 0.4675, 0.6321], ["O", 0.7246, 0.3259, 0.6324], ["O", 0.4313, 0.702, 0.8023], ["N", 0.0843, 0.8944, 0.7742], ["P", 0.8961, 0.2354, 0.8367], ["P", 0.4913, 0.5754, 0.7115], ["O", 0.6407, 0.7127, 0.7122], ["O", 0.1896, 0.2977, 0.6321], ["P", 0.9812, 0.6879, 0.9519], ["Mg", 0.7836, 0.0099, 0.7857], ["Mg", 0.1607, 0.4883, 0.9373], ["Mg", 0.2927, 0.9794, 0.8352], ["Mg", 0.2812, 0.8216, 0.9381], ["O", 0.9804, 0.2968, 0.8651], ["O", 0.1874, 0.3785, 0.9081], ["O", 0.9454, 0.809, 0.874], ["Mg", 0.348, 0.0191, 0.6507], ["O", 0.6111, 0.0708, 0.7138], ["N", 0.3603, 0.6957, 0.6359], ["N", 0.3209, 0.6762, 0.9547], ["O", 0.2504, 0.9942, 0.9287], ["N", 0.9759, 0.7613, 0.8209], ["Mg", 0.9946, 0.1615, 0.6637], ["N", 0.2873, 0.3018, 0.8507], ["O", 0.8742, 0.0303, 0.6999], ["O", 0.4071, 0.4461, 0.809], ["N", 0.7423, 0.3022, 0.963], ["O", 0.9299, 0.3345, 0.9255], ["N", 0.8572, 0.9983, 0.9117], ["Mg", 0.7496, 0.4578, 0.8309], ["Mg", 0.7475, 0.2898, 0.7163], ["Mg", 0.2173, 0.4655, 0.8719], ["O", 0.3402, 0.1771, 0.6309], ["O", 0.4352, 0.0036, 0.9608], ["O", 0.0559, 0.8667, 0.6753], ["Mg", 0.1554, 0.7801, 0.6929], ["O", 0.3415, 0.1093, 0.8671], ["O", 0.1602, 0.03, 0.8186], ["P", 0.3883, 0.096, 0.9423], ["N", 0.7773, 0.2867, 0.8335], ["O", 0.651, 0.0871, 0.7935], ["N", 0.89, 0.7118, 0.6338], ["O", 0.1914, 0.6178, 0.8921], ["P", 0.8544, 0.4033, 0.9411], ["O", 0.9533, 0.3945, 0.727], ["O", 0.3023, 0.2679, 0.6751], ["O", 0.7596, 0.4801, 0.7911], ["O", 0.6424, 0.8103, 0.8508], ["O", 0.1133, 0.5839, 0.6902], ["O", 0.5184, 0.0616, 0.8393], ["N", 0.6808, 0.632, 0.763], ["P", 0.9926, 0.727, 0.8541], ["P", 0.4696, 0.0685, 0.7122], ["P", 0.5065, 0.7187, 0.865], ["N", 0.9856, 0.5425, 0.9571], ["P", 0.8432, 0.9793, 0.945], ["O", 0.8682, 0.2052, 0.6355], ["Mg", 0.4979, 0.0854, 0.883], ["O", 0.995, 0.7329, 0.9212], ["O", 0.1182, 0.8457, 0.7268], ["O", 0.4513, 0.4376, 0.6341], ["Mg", 0.239, 0.0522, 0.7466], ["P", 0.7537, 0.5342, 0.7622], ["O", 0.4847, 0.9684, 0.6331], ["N", 0.8331, 0.665, 0.9647], ["P", 0.4999, 0.8351, 0.6453], ["O", 0.3791, 0.2921, 0.9014], ["Mg", 0.245, 0.5456, 0.6661], ["Mg", 0.6516, 0.9221, 0.7098], ["P", 0.7024, 0.6707, 0.9496], ["P", 0.5225, 0.3353, 0.7238], ["P", 0.3088, 0.676, 0.8203], ["Mg", 0.0456, 0.6786, 0.7912], ["O", 0.1883, 0.3562, 0.9621], ["O", 0.5336, 0.4614, 0.7046], ["O", 0.3685, 0.2009, 0.961], ["O", 0.9194, 0.1025, 0.7519], ["P", 0.8599, 0.3424, 0.6454], ["P", 0.9977, 0.8022, 0.7473], ["P", 0.015, 0.8496, 0.6443], ["P", 0.4387, 0.4374, 0.8415], ["O", 0.9083, 0.944, 0.8018]]}, "structure_after_r2scan": {"lattice_angstrom": [[9.567, 5.524, 0.0], [-9.567, 5.524, 0.0], [0.0, 0.0, 47.188]], "sites_fractional": [["Ga", 0.0014, 0.5017, 0.5934], ["Ga", 0.1659, 0.8349, 0.5925], ["Ga", 0.0026, 0.9981, 0.5945], ["Ga", 0.1702, 0.332, 0.5933], ["Ga", 0.3368, 0.6705, 0.5966], ["Ga", 0.3357, 0.1666, 0.5915], ["Ga", 0.4983, 0.4966, 0.5957], ["Ga", 0.6642, 0.8331, 0.5945], ["Ga", 0.5023, 0.9964, 0.5932], ["Ga", 0.675, 0.3352, 0.5944], ["Ga", 0.841, 0.6724, 0.5972], ["Ga", 0.8373, 0.1679, 0.5957], ["N", 0.1686, 0.6677, 0.5816], ["N", 0.338, 0.0013, 0.5804], ["N", 0.1678, 0.165, 0.58], ["N", 0.3347, 0.5015, 0.5815], ["N", 0.4999, 0.832, 0.5793], ["N", 0.5067, 0.3343, 0.5813], ["N", 0.6662, 0.6647, 0.5832], ["N", 0.8356, 0.0011, 0.5824], ["N", 0.6701, 0.1651, 0.5815], ["N", 0.8357, 0.5034, 0.5808], ["N", 0.0022, 0.8364, 0.5789], ["N", 0.0034, 0.3326, 0.581], ["Ga", 0.1675, 0.6667, 0.5398], ["Ga", 0.334, 0.9998, 0.539], ["Ga", 0.1658, 0.1658, 0.539], ["Ga", 0.3339, 0.5011, 0.54], ["Ga", 0.4996, 0.8326, 0.5391], ["Ga", 0.5019, 0.3345, 0.5396], ["Ga", 0.667, 0.6663, 0.5408], ["Ga", 0.8337, 0.0003, 0.5402], ["Ga", 0.6672, 0.1663, 0.5398], ["Ga", 0.8337, 0.5015, 0.5398], ["Ga", 0.9996, 0.8334, 0.5389], ["Ga", 0.0004, 0.333, 0.5396], ["N", 0.0, 0.5, 0.526], ["N", 0.1667, 0.8333, 0.526], ["N", 0.0, 0.0, 0.526], ["N", 0.1667, 0.3333, 0.526], ["N", 0.3333, 0.6667, 0.526], ["N", 0.3333, 0.1667, 0.526], ["N", 0.5, 0.5, 0.526], ["N", 0.6667, 0.8333, 0.526], ["N", 0.5, 0.0, 0.526], ["N", 0.6667, 0.3333, 0.526], ["N", 0.8333, 0.6667, 0.526], ["N", 0.8333, 0.1667, 0.526], ["Ga", 0.0, 0.5, 0.4845], ["Ga", 0.1667, 0.8333, 0.4845], ["Ga", 0.0, 0.0, 0.4845], ["Ga", 0.1667, 0.3333, 0.4845], ["Ga", 0.3333, 0.6667, 0.4845], ["Ga", 0.3333, 0.1667, 0.4845], ["Ga", 0.5, 0.5, 0.4845], ["Ga", 0.6667, 0.8333, 0.4845], ["Ga", 0.5, 0.0, 0.4845], ["Ga", 0.6667, 0.3333, 0.4845], ["Ga", 0.8333, 0.6667, 0.4845], ["Ga", 0.8333, 0.1667, 0.4845], ["N", 0.1667, 0.6667, 0.471], ["N", 0.3333, 1.0, 0.471], ["N", 0.1667, 0.1667, 0.471], ["N", 0.3333, 0.5, 0.471], ["N", 0.5, 0.8333, 0.471], ["N", 0.5, 0.3333, 0.471], ["N", 0.6667, 0.6667, 0.471], ["N", 0.8333, 1.0, 0.471], ["N", 0.6667, 0.1667, 0.471], ["N", 0.8333, 0.5, 0.471], ["N", 0.0, 0.8333, 0.471], ["N", 1.0, 0.3333, 0.471], ["Ga", 0.1667, 0.6667, 0.4295], ["Ga", 0.3333, 1.0, 0.4295], ["Ga", 0.1667, 0.1667, 0.4295], ["Ga", 0.3333, 0.5, 0.4295], ["Ga", 0.5, 0.8333, 0.4295], ["Ga", 0.5, 0.3333, 0.4295], ["Ga", 0.6667, 0.6667, 0.4295], ["Ga", 0.8333, 1.0, 0.4295], ["Ga", 0.6667, 0.1667, 0.4295], ["Ga", 0.8333, 0.5, 0.4295], ["Ga", 0.0, 0.8333, 0.4295], ["Ga", 1.0, 0.3333, 0.4295], ["N", 0.0, 0.5, 0.4159], ["N", 0.1667, 0.8333, 0.4159], ["N", 0.0, 0.0, 0.4159], ["N", 0.1667, 0.3333, 0.4159], ["N", 0.3333, 0.6667, 0.4159], ["N", 0.3333, 0.1667, 0.4159], ["N", 0.5, 0.5, 0.4159], ["N", 0.6667, 0.8333, 0.4159], ["N", 0.5, 0.0, 0.4159], ["N", 0.6667, 0.3333, 0.4159], ["N", 0.8333, 0.6667, 0.4159], ["N", 0.8333, 0.1667, 0.4159], ["Ga", 0.0, 0.5, 0.3744], ["Ga", 0.1667, 0.8333, 0.3744], ["Ga", 0.0, 0.0, 0.3744], ["Ga", 0.1667, 0.3333, 0.3744], ["Ga", 0.3333, 0.6667, 0.3744], ["Ga", 0.3333, 0.1667, 0.3744], ["Ga", 0.5, 0.5, 0.3744], ["Ga", 0.6667, 0.8333, 0.3744], ["Ga", 0.5, 0.0, 0.3744], ["Ga", 0.6667, 0.3333, 0.3744], ["Ga", 0.8333, 0.6667, 0.3744], ["Ga", 0.8333, 0.1667, 0.3744], ["N", 0.1667, 0.6667, 0.3609], ["N", 0.3333, 1.0, 0.3609], ["N", 0.1667, 0.1667, 0.3609], ["N", 0.3333, 0.5, 0.3609], ["N", 0.5, 0.8333, 0.3609], ["N", 0.5, 0.3333, 0.3609], ["N", 0.6667, 0.6667, 0.3609], ["N", 0.8333, 1.0, 0.3609], ["N", 0.6667, 0.1667, 0.3609], ["N", 0.8333, 0.5, 0.3609], ["N", 0.0, 0.8333, 0.3609], ["N", 1.0, 0.3333, 0.3609], ["H", 0.3333, 1.0, 0.3393], ["H", 0.1667, 0.1667, 0.3393], ["H", 0.3333, 0.5, 0.3393], ["H", 0.5, 0.8333, 0.3393], ["H", 0.6667, 0.6667, 0.3393], ["H", 0.6667, 0.1667, 0.3393], ["H", 0.8333, 0.5, 0.3393], ["H", 0.0, 0.8333, 0.3393], ["H", 1.0, 0.3333, 0.3393], ["Ga", 0.9959, 0.501, 0.9994], ["Ga", 0.1592, 0.8284, 0.0048], ["Ga", 0.9979, 0.0006, 0.9976], ["Ga", 0.1657, 0.3358, 1.0], ["Ga", 0.3313, 0.6663, 0.9934], ["Ga", 0.3333, 0.1714, 0.002], ["Ga", 0.5034, 0.5044, 0.0012], ["Ga", 0.6679, 0.8344, 0.9994], ["Ga", 0.4905, 0.9982, 0.0006], ["Ga", 0.6735, 0.3319, 0.9982], ["Ga", 0.8314, 0.6676, 0.0053], ["Ga", 0.8231, 0.1581, 0.9983], ["N", 0.1661, 0.6622, 0.0135], ["N", 0.3266, 0.9998, 0.0143], ["N", 0.165, 0.1672, 0.0133], ["N", 0.3365, 0.5049, 0.0128], ["N", 0.4978, 0.8334, 0.0112], ["N", 0.5063, 0.3367, 0.0127], ["N", 0.6653, 0.6698, 0.0154], ["N", 0.8322, 0.9993, 0.0139], ["N", 0.6595, 0.1598, 0.0137], ["N", 0.8323, 0.4991, 0.0148], ["N", 0.9976, 0.8373, 0.0155], ["N", 0.991, 0.3302, 0.0117], ["Ga", 0.1673, 0.6643, 0.0547], ["Ga", 0.3333, 0.0005, 0.0558], ["Ga", 0.1654, 0.1663, 0.0546], ["Ga", 0.3339, 0.5018, 0.0541], ["Ga", 0.4992, 0.8324, 0.0536], ["Ga", 0.5022, 0.3347, 0.0547], ["Ga", 0.6658, 0.6676, 0.056], ["Ga", 0.8334, 0.9999, 0.0546], ["Ga", 0.6663, 0.1656, 0.0547], ["Ga", 0.8334, 0.4987, 0.0556], ["Ga", 0.9997, 0.8354, 0.0561], ["Ga", 0.998, 0.3324, 0.054], ["N", 0.0, 0.5, 0.0686], ["N", 0.1667, 0.8333, 0.0686], ["N", 0.0, 0.0, 0.0686], ["N", 0.1667, 0.3333, 0.0686], ["N", 0.3333, 0.6667, 0.0686], ["N", 0.3333, 0.1667, 0.0686], ["N", 0.5, 0.5, 0.0686], ["N", 0.6667, 0.8333, 0.0686], ["N", 0.5, 0.0, 0.0686], ["N", 0.6667, 0.3333, 0.0686], ["N", 0.8333, 0.6667, 0.0686], ["N", 0.8333, 0.1667, 0.0686], ["Ga", 0.0, 0.5, 0.1101], ["Ga", 0.1667, 0.8333, 0.1101], ["Ga", 0.0, 0.0, 0.1101], ["Ga", 0.1667, 0.3333, 0.1101], ["Ga", 0.3333, 0.6667, 0.1101], ["Ga", 0.3333, 0.1667, 0.1101], ["Ga", 0.5, 0.5, 0.1101], ["Ga", 0.6667, 0.8333, 0.1101], ["Ga", 0.5, 0.0, 0.1101], ["Ga", 0.6667, 0.3333, 0.1101], ["Ga", 0.8333, 0.6667, 0.1101], ["Ga", 0.8333, 0.1667, 0.1101], ["N", 0.1667, 0.6667, 0.1236], ["N", 0.3333, 1.0, 0.1236], ["N", 0.1667, 0.1667, 0.1236], ["N", 0.3333, 0.5, 0.1236], ["N", 0.5, 0.8333, 0.1236], ["N", 0.5, 0.3333, 0.1236], ["N", 0.6667, 0.6667, 0.1236], ["N", 0.8333, 1.0, 0.1236], ["N", 0.6667, 0.1667, 0.1236], ["N", 0.8333, 0.5, 0.1236], ["N", 0.0, 0.8333, 0.1236], ["N", 1.0, 0.3333, 0.1236], ["Ga", 0.1667, 0.6667, 0.1651], ["Ga", 0.3333, 1.0, 0.1651], ["Ga", 0.1667, 0.1667, 0.1651], ["Ga", 0.3333, 0.5, 0.1651], ["Ga", 0.5, 0.8333, 0.1651], ["Ga", 0.5, 0.3333, 0.1651], ["Ga", 0.6667, 0.6667, 0.1651], ["Ga", 0.8333, 1.0, 0.1651], ["Ga", 0.6667, 0.1667, 0.1651], ["Ga", 0.8333, 0.5, 0.1651], ["Ga", 0.0, 0.8333, 0.1651], ["Ga", 1.0, 0.3333, 0.1651], ["N", 0.0, 0.5, 0.1787], ["N", 0.1667, 0.8333, 0.1787], ["N", 0.0, 0.0, 0.1787], ["N", 0.1667, 0.3333, 0.1787], ["N", 0.3333, 0.6667, 0.1787], ["N", 0.3333, 0.1667, 0.1787], ["N", 0.5, 0.5, 0.1787], ["N", 0.6667, 0.8333, 0.1787], ["N", 0.5, 0.0, 0.1787], ["N", 0.6667, 0.3333, 0.1787], ["N", 0.8333, 0.6667, 0.1787], ["N", 0.8333, 0.1667, 0.1787], ["Ga", 0.0, 0.5, 0.2202], ["Ga", 0.1667, 0.8333, 0.2202], ["Ga", 0.0, 0.0, 0.2202], ["Ga", 0.1667, 0.3333, 0.2202], ["Ga", 0.3333, 0.6667, 0.2202], ["Ga", 0.3333, 0.1667, 0.2202], ["Ga", 0.5, 0.5, 0.2202], ["Ga", 0.6667, 0.8333, 0.2202], ["Ga", 0.5, 0.0, 0.2202], ["Ga", 0.6667, 0.3333, 0.2202], ["Ga", 0.8333, 0.6667, 0.2202], ["Ga", 0.8333, 0.1667, 0.2202], ["N", 0.1667, 0.6667, 0.2337], ["N", 0.3333, 1.0, 0.2337], ["N", 0.1667, 0.1667, 0.2337], ["N", 0.3333, 0.5, 0.2337], ["N", 0.5, 0.8333, 0.2337], ["N", 0.5, 0.3333, 0.2337], ["N", 0.6667, 0.6667, 0.2337], ["N", 0.8333, 1.0, 0.2337], ["N", 0.6667, 0.1667, 0.2337], ["N", 0.8333, 0.5, 0.2337], ["N", 0.0, 0.8333, 0.2337], ["N", 1.0, 0.3333, 0.2337], ["H", 0.3333, 1.0, 0.2553], ["H", 0.1667, 0.1667, 0.2553], ["H", 0.3333, 0.5, 0.2553], ["H", 0.5, 0.8333, 0.2553], ["H", 0.6667, 0.6667, 0.2553], ["H", 0.6667, 0.1667, 0.2553], ["H", 0.8333, 0.5, 0.2553], ["H", 0.0, 0.8333, 0.2553], ["H", 1.0, 0.3333, 0.2553], ["O", 0.6713, 0.1166, 0.8933], ["N", 0.7518, 0.0661, 0.8373], ["O", 0.3536, 0.8736, 0.8959], ["O", 0.1, 0.1135, 0.7235], ["Mg", 0.0258, 0.9404, 0.9117], ["N", 0.8611, 0.3615, 0.6789], ["P", 0.7093, 0.783, 0.7475], ["O", 0.7736, 0.0688, 0.9607], ["O", 0.5024, 0.1662, 0.9219], ["O", 0.1668, 0.8796, 0.6306], ["N", 0.164, 0.8136, 0.8589], ["O", 0.175, 0.6872, 0.807], ["Mg", 0.7095, 0.964, 0.8777], ["Mg", 0.8083, 0.3181, 0.884], ["N", 0.8939, 0.5909, 0.8559], ["P", 0.3255, 0.306, 0.645], ["O", 0.3768, 0.2866, 0.7395], ["Mg", 0.4649, 0.5773, 0.7802], ["O", 0.5584, 0.5489, 0.9618], ["N", 0.1006, 0.36, 0.6882], ["O", 0.6973, 0.6562, 0.918], ["N", 0.6928, 0.8125, 0.9576], ["O", 0.1129, 0.7912, 0.9661], ["P", 0.6441, 0.1206, 0.8256], ["Mg", 0.26, 0.3039, 0.9343], ["O", 0.5197, 0.8582, 0.6768], ["O", 0.7926, 0.4494, 0.9142], ["Mg", 0.9957, 0.2066, 0.9037], ["N", 0.6501, 0.877, 0.755], ["O", 0.3998, 0.5414, 0.7385], ["Mg", 0.6623, 0.129, 0.9347], ["P", 0.2531, 0.7587, 0.875], ["O", 0.3966, 0.0414, 0.7416], ["O", 0.1895, 0.492, 0.8307], ["P", 0.0237, 0.9463, 0.8044], ["Mg", 0.4942, 0.7146, 0.9318], ["N", 0.5307, 0.2419, 0.7042], ["N", 0.9147, 0.6593, 0.7556], ["O", 0.9787, 0.2535, 0.8137], ["N", 0.9777, 0.9972, 0.9581], ["O", 0.01, 0.989, 0.6344], ["O", 0.4082, 0.5762, 0.6863], ["N", 0.8798, 0.8696, 0.7371], ["O", 0.1312, 0.1278, 0.8947], ["N", 0.4298, 0.554, 0.8618], ["Mg", 0.2314, 0.3157, 0.7117], ["P", 0.0111, 0.4311, 0.6978], ["O", 0.5502, 0.4117, 0.8466], ["N", 0.6663, 0.4121, 0.7447], ["P", 0.941, 0.0459, 0.729], ["N", 0.3549, 0.7403, 0.8503], ["O", 0.3605, 0.9784, 0.6907], ["O", 0.5227, 0.7738, 0.8929], ["O", 0.6361, 0.8636, 0.6317], ["Mg", 0.167, 0.277, 0.8185], ["P", 0.2812, 0.2121, 0.8819], ["Mg", 0.8239, 0.6249, 0.8936], ["O", 0.9891, 0.4704, 0.6322], ["O", 0.7202, 0.3302, 0.6327], ["O", 0.3912, 0.6733, 0.8003], ["N", 0.085, 0.9321, 0.7737], ["P", 0.8778, 0.2286, 0.8376], ["P", 0.4883, 0.5817, 0.7118], ["O", 0.6311, 0.7235, 0.7138], ["O", 0.1916, 0.3033, 0.6325], ["P", 0.9776, 0.6832, 0.9511], ["Mg", 0.7713, 0.026, 0.7859], ["Mg", 0.1586, 0.4966, 0.9375], ["Mg", 0.2757, 0.002, 0.836], ["Mg", 0.2784, 0.8207, 0.9364], ["O", 0.9584, 0.2807, 0.8666], ["O", 0.1719, 0.3801, 0.909], ["O", 0.9479, 0.8288, 0.8755], ["Mg", 0.3423, 0.0193, 0.6517], ["O", 0.6093, 0.0787, 0.7142], ["N", 0.3583, 0.697, 0.6359], ["N", 0.3256, 0.6805, 0.9539], ["O", 0.246, 0.9897, 0.9302], ["N", 0.9965, 0.8083, 0.8211], ["Mg", 0.9777, 0.1698, 0.6678], ["N", 0.2741, 0.3013, 0.8554], ["O", 0.8644, 0.0388, 0.7007], ["O", 0.3887, 0.425, 0.8106], ["N", 0.7285, 0.3032, 0.9623], ["O", 0.9027, 0.3152, 0.9251], ["N", 0.8446, 0.9959, 0.9123], ["Mg", 0.7306, 0.4543, 0.8329], ["Mg", 0.7451, 0.2991, 0.7179], ["Mg", 0.2072, 0.4607, 0.872], ["O", 0.3383, 0.1794, 0.6319], ["O", 0.4389, 0.0069, 0.961], ["O", 0.0579, 0.8707, 0.675], ["Mg", 0.1537, 0.7891, 0.6957], ["O", 0.3287, 0.1113, 0.8709], ["O", 0.1545, 0.0789, 0.8173], ["P", 0.3845, 0.096, 0.9428], ["N", 0.7627, 0.2875, 0.8365], ["O", 0.6371, 0.1029, 0.7939], ["N", 0.8881, 0.71, 0.6344], ["O", 0.1774, 0.6204, 0.8916], ["P", 0.8419, 0.3982, 0.9401], ["O", 0.9499, 0.4082, 0.7274], ["O", 0.3058, 0.2789, 0.676], ["O", 0.7715, 0.5095, 0.7938], ["O", 0.6256, 0.8045, 0.8461], ["O", 0.1099, 0.5936, 0.6903], ["O", 0.4996, 0.0668, 0.8397], ["N", 0.6697, 0.6422, 0.7648], ["P", 0.9944, 0.7549, 0.8534], ["P", 0.4698, 0.0793, 0.7134], ["P", 0.4934, 0.7171, 0.8619], ["N", 0.9796, 0.5353, 0.9561], ["P", 0.8352, 0.9769, 0.9453], ["O", 0.8626, 0.2085, 0.6362], ["Mg", 0.4818, 0.0761, 0.8834], ["O", 0.9923, 0.7316, 0.9209], ["O", 0.1129, 0.8614, 0.7279], ["O", 0.4536, 0.4404, 0.6341], ["Mg", 0.2375, 0.067, 0.7454], ["P", 0.7517, 0.5529, 0.764], ["O", 0.4796, 0.97, 0.6332], ["N", 0.8324, 0.6649, 0.9644], ["P", 0.4961, 0.8377, 0.6456], ["O", 0.3796, 0.3033, 0.905], ["Mg", 0.2441, 0.5532, 0.6672], ["Mg", 0.6425, 0.9253, 0.7105], ["P", 0.6991, 0.6679, 0.9496], ["P", 0.5242, 0.3475, 0.726], ["P", 0.2721, 0.6431, 0.8198], ["Mg", 0.9903, 0.648, 0.798], ["O", 0.1746, 0.3576, 0.9628], ["O", 0.5416, 0.4748, 0.7067], ["O", 0.3605, 0.1966, 0.962], ["O", 0.9114, 0.1192, 0.7522], ["P", 0.8557, 0.3473, 0.6459], ["P", 0.996, 0.8228, 0.749], ["P", 0.0143, 0.8498, 0.6443], ["P", 0.4236, 0.4296, 0.8431], ["O", 0.899, 0.9644, 0.8017]]}, "definitions": "The barrier for holes is the channel's valence edge less the insulator's, and that for electrons is the insulator's conduction edge less the channel's. By our own rule, the glass's valence edge passes over one filled level for every 20 anions, which in oxides usually puts it 0.2 to 0.7 eV under the highest, and with nitrogen can put it further. Its conduction edge passes over up to as many empty levels that are spread over fewer than ten atoms.", "run_times": ["r²SCAN and HSE06 on the channel's crystal (4 atoms): 11 s on 16 vCPUs (Intel Xeon).", "melt, quench and vibrations of the glass with PET-MAD, 6 runs (121 atoms): 2,279 to 2,844 s each on 4 vCPUs (AMD EPYC).", "r²SCAN relaxation of the glass in the DFT code, 5 runs (121 atoms): 239 to 877 s each on 16 vCPUs (Intel Xeon).", "levels of the glass in the DFT code, once with HSE06 and twice with dielectric-dependent PBE0, 5 runs (121 atoms): 383 to 745 s each on 16 vCPUs (Intel Xeon).", "r²SCAN relaxation of the glass in the DFT code, with no result: 961 s on 16 vCPUs (Intel Xeon).", "melt and quench of the insulator on the channel with PET-MAD, 10 runs (307 atoms): 834 to 2,052 s each on 16 vCPUs (AMD EPYC, Intel Xeon).", "r²SCAN relaxation of the stack in the DFT code, 10 runs (397 atoms): 475 to 2,145 s each on 16 vCPUs (Intel Xeon)."]}